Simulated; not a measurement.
{"formula": "DyPSe3S", "space_group": "P-1", "property": "point defect", "of": {"defect": "interstitial H"}, "method": {"name": "HSE06 supercell at one k-point, with the atoms held where r²SCAN+rVV10 left them after a search in PBEsol, and corrected for its size", "program": "VASP 6.6.1, with our DFT code for the band gap and the permittivities, and pydefect 0.10.1 for the correction"}, "notes": ["Charges from +1 to −1 were calculated, in a supercell of 48 atoms whose images lie 11.0 Å apart. There, at one mean-value k-point, away from Γ, VASP relaxed eleven defect structures with PBEsol, and then, with r²SCAN+rVV10, the best at each charge that the defect held. A relaxation stops, often at its first step in the second functional, once it is predicted to gain under 4 meV more in the first or 8 meV in the second, and that gain is counted. One that runs out of steps may have up to 50 meV left. The size correction (after Kumagai and Oba) uses a static permittivity of 5.5 to 10.9 by axis.", "Only its likeliest places were calculated, so a lower one may have been missed. Only the nearest neighbours are listed, so longer bonds may be left out.", "The remaining notes are on the crystal's structure and ground state.", "Dy is calculated as trivalent, with its 4f electrons held in the core, so their moment and levels are left out. Its PAW file is pslibrary's, regenerated with an added f projector that was set by agreement with VASP.", "The gap in r²SCAN+rVV10 is typically 20 to 30% too narrow, by our tests."], "structure": {"cell": {"a": 6.641, "b": 6.8, "c": 7.163, "alpha": 84.93, "beta": 88.43, "gamma": 80.18}, "sites": [["Dy", "2i", 0.2116, 0.1968, 0.0656], ["P", "2i", 0.3076, 0.7705, 0.7989], ["Se", "2i", 0.0737, 0.0423, 0.7344], ["Se", "2i", 0.1222, 0.5321, 0.7683], ["Se", "2i", 0.4267, 0.2612, 0.3841], ["S", "2i", 0.3951, 0.7777, 0.073]], "relaxed_in": "r²SCAN+rVV10", "starting_structure": "a calculated one from the Open Quantum Materials Database"}, "values": {"host_band_gap_eV": 2.12, "stable_charges": [1, -1], "transition_levels": [{"charges": "+1/-1", "above_valence_band_eV": 1.61, "below_conduction_band_eV": 0.52}]}, "ground_state": {"method": "r²SCAN+rVV10", "program": "our DFT code", "energy_above_hull_meV_per_atom": 12, "magnetic_order_without_4f_moments": "none"}, "notes_on_the_results": {"notes": ["VASP then ran HSE06 on three of the defect's structures and on the perfect cell, with the atoms held. Those are the states that were stable in r²SCAN or might become so, and the hybrid hasn't tested any other charge. The valence-band top is the perfect cell's highest level, moved by r²SCAN's step from its k-point to the true top, and the gap of 2.1 eV is HSE06's by our DFT code. The 4f electrons of Dy are held in the core, so any band edge, level or trapping that they would bring is left out.", "As the Fermi level rises through the gap, the defect's charge goes from +1 to −1. (+1/−1) lies 1.61 eV above the valence-band top and 0.52 eV below the conduction-band bottom. It takes more than one electron at once (negative U), and there the charge 0 lies 0.15 eV higher.", "Counting from the valence-band top, the study from r²SCAN+rVV10's energies, in the same gap, has (+1/−1) at 1.54 eV.", "At a charge of +1, it has 1 Se at 1.48 Å. At a charge of −1, it has 1 Se at 1.51 Å."], "on_the_method": {"known_error": "This sort of defect wasn't checked systematically, but donors' levels deeper than 0.1 eV were 0.3 eV from measured ones on average, and anion vacancies' 0.5 eV."}}, "run_times": {"this_property": ["Our DFT code, r²SCAN single point (12 atoms, 36 k-points): 14 s on 4 vCPUs (Intel Xeon).", "Our DFT code, r²SCAN single point (12 atoms, 140 k-points): 19 s on 16 vCPUs (Intel Xeon).", "Our DFT code, r²SCAN single point with band energies, 2 runs (12 atoms, 36 k-points): 10 s (bands at 66 k-points) and 12 s (bands at 126 k-points) on 16 vCPUs (AMD EPYC).", "Our DFT code, r²SCAN single point with band energies, 2 runs (12 atoms): 24 s (36 k-points, bands at 15 k-points) and 33 s (60 k-points, bands at 4 k-points) on 4 vCPUs (Intel Xeon).", "Our DFT code, HSE06 single point with band energies (12 atoms, 36 k-points, bands at 5 k-points): 3.9 min on 16 vCPUs (AMD EPYC).", "Our DFT code, r²SCAN DFPT Γ-point phonons, permittivity and Born charges with their ground state (12 atoms, 48 k-points, 576-point k-mesh for the field's response in a reduced basis): 11 min on 16 vCPUs (AMD EPYC).", "pydefect, finite-size charge corrections, 18 runs: 2 to 5 s each on 4 vCPUs, summing to 59 s.", "Its runs, timed or not, include those on the perfect crystal, and the semilocal search for the defect's structures."]}}